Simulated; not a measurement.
{"formula": "Ga2AsP", "space_group": "P-4m2", "property": "point defect", "of": {"defect": "C on As's site"}, "method": {"name": "HSE06 supercell at one k-point, with the atoms held where r²SCAN left them after a search in PBEsol, and corrected for its size", "program": "VASP 6.6.1, with our DFT code for the band gap and the permittivities, and pydefect 0.10.1 for the correction", "known_error": "Only two deep acceptors' levels were checked, which were 0.06 and 0.13 eV deeper than measured."}, "notes": ["Charges from +1 to −1 were calculated, in a supercell of 48 atoms whose images lie 10.4 Å apart. There, at one mean-value k-point, away from Γ, VASP relaxed seven defect structures with PBEsol, and then, with r²SCAN, the best at each charge that the defect held. A relaxation stops, often at its first step in the second functional, once it is predicted to gain under 4 meV more in the first or 8 meV in the second, and that gain is counted. One that runs out of steps may have up to 50 meV left. The size correction (after Kumagai and Oba) uses a static permittivity of 12.3.", "Only the nearest neighbours are listed, so longer bonds may be left out.", "A shallow level's depth isn't the hybrid's own, since the model takes its mass and permittivity from the study in r²SCAN.", "The remaining notes are on the crystal's structure and ground state.", "The gap in r²SCAN is typically 20 to 30% too narrow, by our tests."], "caution": "Some of these results are doubtful; see the notes after them.", "values": {"host_band_gap_eV": 1.89, "stable_charges": [0, -1], "transition_levels": [{"charges": "0/-1", "above_valence_band_eV": 0.03, "below_conduction_band_eV": 1.86, "kind": "shallow acceptor"}]}, "structure": {"cell": {"a": 3.929, "c": 5.559}, "sites": [["Ga", "2g", 0, 0.5, 0.2585], ["As", "1a", 0, 0, 0], ["P", "1c", 0.5, 0.5, 0.5]], "relaxed_in": "r²SCAN", "starting_structure": "an ordered model of a disordered alloy, made by putting other elements into a structure from the Materials Project or the Crystallography Open Database and relaxing it with the learned potential PET-OMat"}, "ground_state": {"method": "r²SCAN", "program": "our DFT code", "energy_above_hull_meV_per_atom": 8, "magnetic_order": "none"}, "notes_on_the_results": {"notes": ["VASP then ran HSE06 on two of the defect's structures and on the perfect cell, with the atoms held. Those are the states that were stable in r²SCAN or might become so, and the hybrid hasn't tested any other charge. The valence-band top is the perfect cell's highest level, moved by r²SCAN's step from its k-point to the true top, and the gap of 1.9 eV is HSE06's by our DFT code.", "As the Fermi level rises through the gap, the defect's charge goes from 0 to −1. (0/−1) is shallow: no deeper state of its hole was found, and a hydrogen-like model with a calculated band mass of 0.34 free-electron masses binds it by roughly 0.03 eV. No positive state was found to be stable in the gap.", "Counting from the valence-band top, the study from r²SCAN's energies, in the same gap, has (0/−1) shallow, about 0.03 eV from the valence-band top by a hydrogen-like model.", "At a charge of −1, it has 4 Ga at 2.04 Å, where As had 4 Ga at 2.43 Å.", "In HSE06 some of the charge is in a band at a charge of 0, so that state is left out.", "These further numbers aren't settled. A state at a charge of 0 isn't counted, since some of the charge is in a band. If it is counted, then by HSE06's own states, at 0 and −1, (0/−1) lies 0.17 eV inside the valence band. The energy of so spread a hole depends on the cell. At its one k-point, the perfect crystal's highest filled level lies 0.53 eV below the valence-band top, and the hole gains up to 0.13 eV by exchange with itself.", "Another form of this crystal is 4 meV per atom lower, so this one may be unstable to a distortion that this supercell can't hold."]}, "run_times": {"this_property": ["Our DFT code, r²SCAN single point (4 atoms, 96 k-points): 5 s on 4 vCPUs (AMD EPYC).", "Our DFT code, HSE06 single point with band energies (4 atoms, 108 k-points, bands at 1 k-point): 13 s on 16 vCPUs (AMD EPYC).", "Our DFT code, r²SCAN single point with band energies (4 atoms, 216 k-points, bands at 4 k-points): 7 s on 4 vCPUs (AMD EPYC).", "Our DFT code, r²SCAN DFPT Γ-point phonons, permittivity and Born charges with their ground state (4 atoms, 245 k-points, 1,183-point k-mesh for the density and further k-points of its own for the field's response): 41 s on 4 vCPUs (AMD EPYC).", "pydefect, finite-size charge corrections, 7 runs: 2 s each on 4 vCPUs (AMD EPYC), summing to 14 s.", "Its runs, timed or not, include those on the perfect crystal, and the semilocal search for the defect's structures."]}}